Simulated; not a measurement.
{"title": "A matched pair for the selective deposition of HfO₂: HfCl₄, with no inhibitor, on Cu(111) and on TiO₂", "precursor": "HfCl₄ [hafnium tetrachloride]", "series": ["Selective deposition: each precursor, with no inhibitor, on two surfaces. The first is bare Cu(111), and the second is amorphous TiO₂ with 4.1 OH per nm²", "Selective deposition: HfCl₄ [hafnium tetrachloride], with no inhibitor, on two surfaces. The first is bare Cu(111), and the second is each member in turn"], "method": "Plane-wave PAW DFT, on periodic slabs. Learned potentials quenched any glass and proposed the poses and paths, and r²SCAN+rVV10 refined the lowest, so it gives the structures, bond lengths and charges. The other functionals' energies are single points on those structures, with hybrids only where the slab has a gap. A lower pose or path may exist, and only a few sorts of first reaction were searched.", "known_errors": "Such calculations failed our test of whether they predict a measured selectivity. A kinetic rule, which we fixed beforehand, turned their energies into a call of growth on one surface, on the other, or with no selectivity. It was right for 22 of 50 published cases (44%), where always saying “no selectivity” is right for 25. Of the 25 selective cases it got 6 and had 3 backwards, and it called 9 of the other 25 selective. Where all the functionals agreed it was right for 19 of 38. On 24 further cases it got 11, as does that same guess. This tests the slabs, the energies and that rule together, and says nothing of any one energy's accuracy. The simpler comparisons of rates that are given here weren't tested themselves, and neither they nor the methods' agreement should be read as a forecast of whether or where a film grows. Each surface is one small, ideal patch, which is taken to stay as it is. A rate is that of the most reactive site that was found, however scarce, so a face with few such sites can seem as reactive as one with many. Steps, grain boundaries, dirt, later reactions, the precursor's decomposition in the gas and the growth of nuclei are left out, so a ratio of first steps' rates isn't a film's selectivity. This method's transition states missed our check against measurements: r²SCAN+rVV10 put 18 of 19, mostly of small molecules on silicon and metals, lower against the gas than experiments do, and was off by 0.38 eV on average (76% of their mean size, or 3.7 decades in a rate at 250 °C), and rev-vdW-DF2 by 0.30 eV (59%). A second check judged r²SCAN+rVV10's mean errors by pass marks that we fixed beforehand. Its measurements are mostly of small molecules, and its desorptions mostly of weakly bound ones, near 200 K. The 55 free-energy barriers to desorption from metals were 22% off, mostly too high, which passes, but is no better than guessing one value for all (rev-vdW-DF2 was 30% off, mostly too low, and misses). Without Au and Ag r²SCAN+rVV10's error is 32%, which would miss. The 31 on bare oxides and graphite were 18% off, which passes (rev-vdW-DF2 was 29% off, and misses). The 20 prefactors of desorption were 1.5 decades off, mostly too high, which only just passes, but is no better than guessing one value for all. The 16 free-energy barriers to a first reaction on metals were 26% off, mostly too low, which misses (rev-vdW-DF2 was 26% off, mostly too low, and misses). The 14 free-energy barriers to a layer's decomposition on metals were 51% off, mostly too high, which misses, and is no better than guessing one value for all (rev-vdW-DF2 was 50% off, and misses). The worst was four times too high, in a perfect layer that left its fragments no free site, and 3 more layers gave no value. The 10 chances that a precursor reacts at a collision were 4.2 decades off, too high in 8, which misses, and is no better than guessing one value for all (rev-vdW-DF2 was 4.0 decades off, too high in 8, and misses). About half of those references are our estimates from the dose that saturates a face, whereas the calculation is for its best site. The 12 chances that H₂ or CH₄ reacts at a collision with a metal were 1.6 decades off, too high in 12, which passes (rev-vdW-DF2 was 1.0 decades off, too high in 10, and passes). The 43 full layers' densities were 27% off, which misses. On metals the outcome was right for 42 of 43 molecules that react on heating, and 18 of 27 that leave whole, which misses. Another 5 of its slowest cases hadn't ended. No rate was checked for a precursor of Mo, Ru or Hf, on a native oxide, or for any precursor on a layer.", "definitions": "Energies are electronic ones, in eV, with no zero-point term. A binding energy, a top and a reaction energy count from the surface and the molecule apart, and are negative where they lie lower. A reaction's top is its highest saddle, or what stands in for one, and its products may lie higher still. Its barrier is that top above the whole molecule's bound state, as it's given. No barrier was searched between that state and the gas or a path's start, so the desorption barrier is taken as the binding's size. A reaction's values are those of the site where its path was followed, and its product may lie lower at another. A table of the fastest reaction's rates takes each method's own fastest at each temperature. A star marks what is bound to the surface, and ·H a molecule or ligand that has taken up a hydrogen.", "rates": {"about": "Rates are by transition-state theory, from each named method's energies on r²SCAN+rVV10's structures, with a value for each temperature. The spread is the range of the methods' logarithms. rev-vdW-DF2 and optB88-vdW are close kin, so their agreement shows little. Gases are ideal, with their translation, rigid rotation, symmetry number and spin. Calculated vibrations are r²SCAN+rVV10's harmonic ones, of the whole molecule and of the surface's light atoms that it engages. A small imaginary one counts as real, and any under 50 cm⁻¹ is raised to that. Estimated vibrations come from a rule of ours, which turns a gas's rigid motions into soft vibrations and is fitted to calculated ones, so their prefactors are only typical ones. On 919 calculated states, most of them outside that fit, it misses the free energy's thermal part by 12% on average (about 13-fold in a rate at 280 °C), and by far more with bulky ligands, so it's shifted to match a like calculated state where there is one. Every site is taken to cover 0.2 nm², to match the calculated one, to ignore its neighbours and to trap each molecule that strikes it while it's empty. Desorption follows from that by detailed balance. “At once” marks a constant over kT/h, about 10¹³ s⁻¹, where this theory fails and no spread is given. A reaction's rate is how fast an unreacted site is converted for good, if that were its only reaction. A product can fall back until its by-product leaves, or until a further step uses it up, which is assumed to take a second. Only the time that a site spends unreacted is counted, so a rate can exceed that step's. The rate includes the wait for a molecule, so it can't exceed the collisions, and methods that all reach that limit may still differ on the barrier. Tunnelling, other conformers and a weakly bound molecule's free gliding are left out, so the spread isn't the whole error. These are single steps on an ideal face, and not rates of growth.", "celsius": [150, 250, 350], "pressures_Pa": {"precursor": 10}}, "surfaces": {"Cu(111)": {"is": "bare Cu(111)", "work_function_eV": {"r²SCAN+rVV10": 4.93}}, "TiO₂": {"is": "amorphous TiO₂ with 4.1 OH per nm²", "note": "This is one patch of 1.5 nm² of one glass, whose sites differ from each other and from other patches'. It has a hollow about 5 Å deep. In r²SCAN+rVV10 its three water molecules gain 1.35, 1.05 and 0.44 eV in turn, so the last is too weakly bound to stay even in moist air, and the second would probably desorb in a hot, dry reactor.", "slab's_band_edges_from_the_vacuum_eV": {"r²SCAN+rVV10": {"highest_filled": -7.82, "lowest_empty": -4.6}, "HSE06-D3(BJ)": {"highest_filled": -8.55, "lowest_empty": -4.15}}}}, "precursor_on_the_clean_surfaces": {"Cu(111)": {"cell": "0.88 nm², 64 atoms before the gas, 4×4 k-points and 510 eV", "whole_molecule": {"held_by": "4 bonds between its Hf and the face's Cu and 3 bonds between its Cl and the face's Cu", "shortest_distances_Å": {"its Hf to the face's Cu": 2.51, "its Cl to the face's Cu": 2.43}, "its_most_stretched_bond": "Hf–Cl, by 8%", "bader_charge_of_the_bound_molecule_e": -0.3, "binding_energy_eV": {"r²SCAN+rVV10": -1.24, "rev-vdW-DF2": -0.72, "optB88-vdW": -0.78, "spread": "0.52 eV (42%)"}, "vibrations": "calculated", "desorption": {"log10_prefactor_per_second_at_250_C": 16.5, "log10_rate_constant_per_second": {"r²SCAN+rVV10": [3.0, 5.6, 7.4], "rev-vdW-DF2": [9.2, 10.6, 11.6], "optB88-vdW": [8.5, 10.1, 11.1], "spread": [6.2, 5.0, 4.2]}}}, "fastest_reaction_by_r²SCAN+rVV10_at_250_C": {"equation": "HfCl₄ → HfCl₃* + Cl*", "doubts": ["Some of these results are doubtful; see the notes after them."], "sort": "scission of its Hf–Cl bond", "lengths_at_its_top_Å": {"Hf–Cl, parting": 2.95}, "bader_charge_of_the_gas's_atoms_at_its_end_e": -0.21, "barrier_eV": {"r²SCAN+rVV10": 0.13, "rev-vdW-DF2": 0.08, "optB88-vdW": 0.08, "spread": "0.05 eV (38%)"}, "top_eV": {"r²SCAN+rVV10": -1.11, "rev-vdW-DF2": -0.64, "optB88-vdW": -0.7, "spread": "0.47 eV (42%)"}, "reaction_energy_eV": {"r²SCAN+rVV10": -1.19, "rev-vdW-DF2": -0.71, "optB88-vdW": -0.77, "spread": "0.48 eV (40%)"}, "vibrations": "calculated", "log10_prefactor_per_second_at_250_C": 12.8, "notes_on_the_results": {"doubts": ["By r²SCAN+rVV10 at 250 °C its product mostly falls back, so its rate rests on the assumed further step, and would be higher if that is quicker, as when its parts move apart on the metal or one of them desorbs."]}}, "log10_rate_of_the_fastest_reaction_per_site_per_second": {"r²SCAN+rVV10": [0.0, -1.4, -3.1], "rev-vdW-DF2": [-4.6, -6.1, -7.0], "optB88-vdW": [-3.9, -5.5, -6.5], "spread": [4.6, 4.7, 3.9]}}, "TiO₂": {"cell": "1.46 nm², 117 atoms before the gas, 1×1 k-points and 540 eV", "whole_molecule": {"held_by": "2 bonds between its Hf and the face's O and 1 bond between its Cl and the face's Ti", "shortest_distances_Å": {"its Hf to the face's O": 2.14, "its Cl to the face's Ti": 2.54}, "its_most_stretched_bond": "Hf–Cl, by 15%", "bader_charge_of_the_bound_molecule_e": -0.06, "binding_energy_eV": {"r²SCAN+rVV10": -2.11, "rev-vdW-DF2": -1.74, "optB88-vdW": -1.96, "HSE06-D3(BJ)": -2.34, "ωB97M-V": -2.22, "spread": "0.60 eV (28%)"}, "vibrations": "calculated", "desorption": {"log10_prefactor_per_second_at_250_C": 17.7, "log10_rate_constant_per_second": {"r²SCAN+rVV10": [-6.1, -1.5, 1.5], "rev-vdW-DF2": [-1.6, 2.1, 4.6], "optB88-vdW": [-4.2, 0.0, 2.8], "HSE06-D3(BJ)": [-8.8, -3.7, -0.3], "ωB97M-V": [-7.3, -2.5, 0.7], "spread": [7.2, 5.8, 4.9]}}}, "fastest_reaction_by_r²SCAN+rVV10_at_250_C": {"equation": "O–H* + HfCl₄ → O–HfCl₃* + HCl", "sort": "exchange of its Cl with the face's O–H", "lengths_at_its_top_Å": {"O–H, parting": 1.42, "H–Cl, forming": 1.43, "Hf–O, forming": 2.1}, "barrier_eV": {"r²SCAN+rVV10": 0.64, "rev-vdW-DF2": 0.56, "optB88-vdW": 0.57, "HSE06-D3(BJ)": 0.67, "ωB97M-V": 0.78, "spread": "0.22 eV (34%)"}, "top_eV": {"r²SCAN+rVV10": -1.47, "rev-vdW-DF2": -1.17, "optB88-vdW": -1.38, "HSE06-D3(BJ)": -1.67, "ωB97M-V": -1.44, "spread": "0.50 eV (34%)"}, "reaction_energy_with_the_by_product_in_the_gas_eV": {"r²SCAN+rVV10": -1.1, "rev-vdW-DF2": -0.93, "optB88-vdW": -1.07, "HSE06-D3(BJ)": -1.35, "ωB97M-V": -1.19, "spread": "0.42 eV (38%)"}, "desorption_barrier_of_the_by_product_eV": {"r²SCAN+rVV10": 0.54, "rev-vdW-DF2": 0.43, "optB88-vdW": 0.53, "HSE06-D3(BJ)": 0.5, "ωB97M-V": 0.54, "spread": "0.11 eV (20%)"}, "vibrations": "calculated and estimated", "log10_prefactor_per_second_at_250_C": 13.0}, "log10_rate_of_the_fastest_reaction_per_site_per_second": {"r²SCAN+rVV10": [4.1, 4.1, 4.1], "rev-vdW-DF2": [4.2, 4.1, 4.1], "optB88-vdW": [4.2, 4.1, 4.1], "HSE06-D3(BJ)": [4.1, 4.1, 4.1], "ωB97M-V": [4.1, 4.1, 4.1], "spread": [0.1, 0.0, 0.0]}, "other_reactions": [{"equation": "HfCl₄ → HfCl₃* + Cl*", "r²SCAN+rVV10": {"top_eV": -1.54, "reaction_energy_eV": -1.79}, "notes_on_the_results": {"doubts": ["At 250 °C its product mostly falls back."]}}]}}, "comparison": {"about": "These are calculated steps on ideal slabs, and no forecast of whether or where a film grows, even where the methods agree. A rule that we built on such steps called 22 of 50 published cases of selective deposition rightly (44%), where always saying “no selectivity” gets 25. What follows comes from the same states as the rates above. The precursor's uptake is how often an empty site gains it for at least a second. Where the bound molecule stays that long, every collision is assumed to count, less any that a calculated saddle before that state turns back. Otherwise it's the collisions times the chance of its likeliest reaction that leaves its central atom there. It has a range where a product can fall back or carry that atom off, or where the whole molecule, if it ignored its neighbours, would fill most sites but leaves within a second, as the further step that uses that state up takes a second or no time. Where r²SCAN+rVV10 has a by-product leave within that second, its calculated exit is the further step, and gives no range.", "log10_of_the_precursor's_uptake_on_Cu(111)_over_that_on_TiO₂": {"r²SCAN+rVV10": ["-3.0 to 0.0", "-5.5 to 0.0", "-7.2 to 0.0"], "rev-vdW-DF2": ["-8.8 to 0.0", "-10.2 to 0.0", "-11.1 to -0.1"], "optB88-vdW": ["-8.1 to 0.0", "-9.6 to 0.0", "-10.6 to 0.0"], "spread": [5.8, 4.7, 3.9]}, "at_250_C": "By r²SCAN+rVV10, on Cu(111) the precursor is taken up by reacting (HfCl₄ → HfCl₃* + Cl*), at about 10^-1 s⁻¹, or at about 10^4 s⁻¹ if that product, which can fall back, is used up at once. On TiO₂ the precursor binds by 2.1 eV and stays, and is assumed to be taken up at every collision, which is an upper limit, as any barrier on its way in is left out. Its calculated uptake is left undecided between the two by all 3 methods."}, "run_times": {"about": "Measured hours of all the calculations that this pair draws on, most of which other records share. A card is a GPU.", "programs": ["dft", "dft", "PET-MAD-S 1.6.0", "simple-dftd3 1.7"], "r²SCAN+rVV10": {"core_hours": 98.75}, "rev-vdW-DF2": {"core_hours": 10.84}, "optB88-vdW": {"core_hours": 10.57}, "HSE06-D3(BJ)": {"core_hours": 0.1, "card_hours": 0.05}, "ωB97M-V": {"core_hours": 0.19, "card_hours": 0.13}, "searches, and other runs": {"core_hours": 77.6, "card_hours": 0.05}}}